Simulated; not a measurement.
{"material": "amorphous C₅₃H₁₉Si₁₉O₉ at 2.348 g/cm³", "nominal_atomic_percent": {"C": 53.0, "H": 19.0, "O": 9.0, "Si": 19.0}, "how_its_cells_were_made": "Learned potentials (NEPs) cooled 6 melts of about 116 atoms (starting temperature 4000 K) at 8.8 to 140 K/ps, at the stated density. Of several coolings of each, the amorphous one of lowest energy was annealed by the learned potential PET-MAD. The amorphous ones were 4 from NEP89. VASP, in r²SCAN+rVV10 without spin, then relaxed each glass's atoms at 0 K. Springs hindered gas molecules from forming while it was hot, and O from bonding to C or H. The density is an input. So fast a quench leaves far more dangling bonds than a real film has, and the composition may really crystallise or unmix.", "cell": "Number 3 of 4. One cell's values scatter about the glass's.", "atoms_in_the_cell": {"C": 61, "H": 22, "O": 10, "Si": 22}, "structure": {"method": "A learned potential's quench, last relaxed in r²SCAN+rVV10 by our DFT code.", "cubic_cell_side_angstrom": 10.272, "positions_angstrom": {"C": [[6.88, 9.46, 6.02], [4.58, 2.89, 1.14], [4.51, 2.6, 2.58], [1.14, 4.84, 8.34], [4.47, 9.9, 0.59], [7.9, 10.1, 2.61], [2.4, 6.6, 10.13], [5.01, 2.05, 0.17], [0.18, 6.92, 0.69], [4.77, 1.06, 2.81], [1.52, 3.04, 1.3], [0.92, 7.02, 9.81], [6.51, 0.53, 5.42], [4.91, 6.52, 7.24], [9.35, 6.2, 5.46], [6.59, 0.34, 9.7], [4.37, 5.35, 3.66], [5.28, 0.63, 0.06], [4.06, 10.18, 1.94], [6.13, 7.2, 6.73], [2.07, 5.44, 0.87], [1.59, 4.04, 0.36], [6.25, 8.15, 9.23], [1.4, 1.61, 0.94], [9.35, 1.39, 4.95], [9.96, 3.8, 6.67], [0.09, 6.28, 6.65], [4.27, 5.52, 6.3], [4.86, 7.97, 9.24], [5.93, 8.62, 6.54], [2.79, 5.46, 6.65], [9.73, 2.67, 7.63], [1.02, 6.19, 1.78], [1.47, 3.34, 2.73], [0.25, 4.94, 7.21], [8.47, 8.97, 9.84], [8.84, 8.28, 8.44], [1.49, 0.78, 3.3], [4.31, 6.88, 8.44], [4.11, 8.58, 10.26], [0.99, 3.8, 9.31], [2.72, 8.07, 1.86], [9.21, 2.77, 4.54], [2.41, 5.44, 8.06], [1.36, 0.56, 1.97], [8.38, 0.62, 1.43], [0.21, 2.69, 8.93], [7.74, 1.04, 0.12], [9.58, 3.83, 5.28], [3.09, 7.77, 0.55], [9.97, 5.09, 4.58], [1.65, 9.88, 4.28], [4.16, 6.18, 4.88], [1.59, 2.16, 3.69], [3.13, 6.22, 8.91], [8.25, 9.06, 5.45], [6.99, 9.18, 9.7], [3.45, 9.12, 2.53], [8.98, 0.12, 0.04], [3.53, 7.42, 5.01], [1.63, 7.39, 2.48]], "H": [[4.99, 9.04, 6.89], [6.23, 7.72, 2.65], [5.25, 2.54, 9.5], [2.96, 5.25, 1.48], [0.79, 5.16, 4.8], [4.43, 3.92, 0.82], [6.62, 0.72, 8.65], [8.97, 2.93, 3.49], [8.42, 5.77, 5.85], [5.83, 0.91, 2.54], [10.09, 0.95, 4.28], [4.21, 5.96, 2.76], [6.64, 1.39, 6.09], [5.42, 4.92, 9.49], [8.99, 1.46, 1.76], [1.3, 10.19, 5.27], [7.87, 2.07, 10.12], [1.25, 9.83, 1.58], [2.3, 4.66, 6.1], [8.65, 2.67, 7.85], [6.53, 6.72, 5.83], [2.28, 1.38, 0.3]], "O": [[3.07, 0.35, 7.31], [7.77, 6.24, 0.62], [1.45, 8.44, 7.29], [6.82, 4.38, 2.34], [6.01, 3.56, 4.92], [9.27, 4.27, 1.73], [1.16, 10.19, 9.12], [4.53, 2.65, 7.06], [6.62, 4.05, 7.41], [7.61, 3.97, 9.95]], "Si": [[8.56, 9.56, 7.16], [0.86, 8.18, 3.97], [7.34, 7.03, 8.25], [8.74, 7.59, 0.87], [8.03, 0.28, 4.33], [3.15, 3.68, 3.56], [6.75, 4.84, 8.84], [1.91, 7.05, 5.96], [0.22, 7.47, 8.14], [7.61, 8.3, 2.64], [3.44, 9.07, 4.31], [7.86, 4.7, 1.12], [0.17, 4.79, 2.76], [2.0, 2.8, 5.33], [4.84, 0.56, 4.65], [1.54, 10.12, 7.56], [8.92, 7.7, 4.45], [3.59, 1.54, 6.27], [9.92, 1.06, 6.69], [0.23, 1.09, 9.87], [5.35, 3.9, 6.4], [5.64, 3.98, 3.38]]}}, "density": {"method": "It's an input.", "g_per_cm3": 2.35}, "pressure": {"method": "The static pressure at that density, in r²SCAN+rVV10 by our DFT code.", "known_error": "It was within 1.5 GPa of VASP's in 19 films. It depends on the quench, and isn't a prediction of a deposited film's stress.", "gpa": 2.9}, "thermal_conductivity": {"method": "Calculated by the harmonic theory of Allen and Feldman, in r²SCAN+rVV10 without spin, by our plane-wave PAW DFT code. That relaxed the cell's atoms again at its volume, to 0.003 eV/Å, and found its force constants by perturbation theory, at 500 eV and the k-point (¼, ¼, ¼). They were interpolated to 4×4×4 wavevectors. The long-ranged forces of the Born charges are left out in this cell, where the filled and empty levels at that k-point, which may be a defect's, lie within 0.5 eV, and the levels there are smeared by 0.05 eV. A mode's diffusivity sums its couplings to the others by the heat flux, and we gave that sum's delta function a Gaussian's standard deviation of 2.1 meV, which is four spacings of the lower half of the modes. The modes have Bose–Einstein statistics, and the structure is frozen at every temperature. Anharmonicity, the long free paths of sound waves, any electrons' heat and a film's interfaces are left out.", "known_error": "It failed its check, and can read far too low. For 17 films of silicon nitride, silicon and carbon at room temperature, it gave a median 0.7 of the measured value, and 0.4 to 1.0 for eight in ten. It told them apart no better than one constant does. Hydrogenated silicon came out at a third of the measured value, and a bulk diamond-like carbon at under a tenth. Three carbon films read 0.8 to 1.5 at room temperature, and 0.4 to 0.9 at 100 K.", "cautions": ["Some of these results are doubtful; see the notes after them."], "at_300_k_w_per_m_k": 0.962, "along_x_y_and_z_at_300_k_w_per_m_k": [0.802, 1.01, 1.08], "by_temperature_w_per_m_k": {"100 K": 0.393, "150 K": 0.602, "200 K": 0.759, "250 K": 0.875, "300 K": 0.962, "400 K": 1.08, "500 K": 1.15, "600 K": 1.19}, "notes_on_the_results": {"cautions": ["In this cell, halving or doubling the Gaussian changes the value at 100 K by 14%."]}}, "notes_on_the_results": {"remarks": ["2 of the 6 melts ended with crystallites or stacked layers, and are left out."]}, "run_times": ["r²SCAN+rVV10 relaxation, perturbation theory and Allen–Feldman sums in our DFT code (115 atoms): 564 s on 16 vCPUs (AMD EPYC)."]}